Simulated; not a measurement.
{"formula": "Ba2Ni(PO4)2", "space_group": "P2_1/c", "property": "altermagnetism and spin splitting", "method": {"name": "r²SCAN+U (U = 2.4 eV on Ni)", "program": "dft", "known_error": "Its classing of a given order agreed with a second analysis for all 137 antiferromagnets in our tests, so it is as sure as the calculated order and structure."}, "notes": ["The remaining notes are on the crystal's structure and ground state.", "In our tests on oxides of divalent Mn or Ni, the gap in r²SCAN with a U was mostly too narrow, by up to 1.8 eV.", "r²SCAN+U can choose the wrong magnetic order, or give one to a crystal that really has none."], "values": {"is_altermagnet": false, "largest_spin_moment_within_a_sphere_μB": 1.73, "best_other_order_less_best_altermagnet_meV_per_magnetic_atom": -1.1}, "structure": {"cell": {"a": 5.325, "b": 8.826, "c": 16.908, "beta": 107.63}, "sites": [["Ba", "4e", 0.029, 0.1536, 0.2699], ["Ba", "4e", 0.1786, 0.7044, 0.981], ["Ni", "4e", 0.4081, 0.0105, 0.1335], ["P", "4e", 0.1902, 0.0851, 0.9214], ["P", "4e", 0.4185, 0.113, 0.6665], ["O", "4e", 0.0946, 0.6349, 0.6265], ["O", "4e", 0.2269, 0.0848, 0.0141], ["O", "4e", 0.2433, 0.0291, 0.5892], ["O", "4e", 0.2407, 0.5711, 0.3873], ["O", "4e", 0.2921, 0.6141, 0.8335], ["O", "4e", 0.3095, 0.2233, 0.1666], ["O", "4e", 0.3874, 0.1939, 0.8999], ["O", "4e", 0.3918, 0.0315, 0.7447]], "relaxed_in": "r²SCAN+U (U = 2.4 eV on Ni)", "starting_structure": "a measured one from the Crystallography Open Database"}, "ground_state": {"method": "r²SCAN+U", "program": "dft", "energy_above_hull_meV_per_atom": 19, "magnetic_order": "antiferromagnetic"}, "notes_on_the_results": {"notes": ["In the calculated order, spins are parallel out to 4.90 Å, and opposed in all of the Ni–Ni pairs at 5.24 Å and in all at 5.33 Å. The real crystal's pattern can be another.", "It isn't an altermagnet, since a translation takes one spin's atoms to the other's, which makes the two spins' bands the same at every k-point. Of the orders that were searched, the best altermagnet lies 1.1 meV per Ni higher. That compares the best order of each sort on the structure and k-points of the search's rougher runs, and so leaves out what each gains by relaxing."]}}